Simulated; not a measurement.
{"series": "Core levels after a step on α-cristobalite SiO₂(101) with 4.9 single silanols per nm²: first MoCl₅ binds at O–H and loses Cl as HCl; and in this step HY replaces the grafted group's Cl with Y, releasing HCl", "what_changes": "the molecule HY", "about": "These values are gathered from the members' own records, and the series may have further members that aren't given here. A pair of members is compared in the methods that have both. The methods disagree on it if two put it in opposite orders, each by more than any stated margin, and it's otherwise too close to tell if one is within that margin. Signs are counted likewise. A percentage is null where the mean size is within the margin. Agreement between methods doesn't show that they're right.", "quantities": [{"quantity": "Mo 3d5/2 binding energy from the clean face's vacuum level, in eV", "methods_and_checks": ["Plane-wave PAW DFT in VASP 6.6.1, as the difference of total energies with and without a core hole, corrected on a surface for the hole's periodic images. Each functional takes the same structure, which r²SCAN+rVV10 in our DFT code relaxed, mostly from a learned potential's proposal. Each element's binding energies are tied to one measured line, so the functionals' agreement on their size shows little, and it's their changes between members that test them. The runs have a frozen core, and on our test molecules r²SCAN's 2p shifts of Al, Si, P and S were on average 6 to 7% larger than all-electron PySCF's, by up to 0.6 eV, and some metals' were off by as large a share or more. A small shift whose initial- and final-state parts nearly cancel can be off by a larger one. A member with unlike atoms of an element gives the sort that its note names. Unless the quantity names an element, that atom can be of another element from one member to the next, as the one that binds comes first. Outside metals each face has its own zero, its vacuum level, so a change of binding energy between faces includes that of their potentials, and spectra wouldn't show it as it stands. Members can differ in their site and coverage, and their own records have the known errors."], "members": [{"member": "HCOOH", "note": "3d5/2 of Mo in CHCl3MoO2, bonded to 2 O and 3 Cl, and to O of the surface; its own record has a doubt; its sort is unchecked against measurements. Its energy was slow to settle, probably as electrons drifted into a level that the hole pulls down, so every functional's value may include some or all of that transfer.", "r²SCAN": 238.7, "HSE06": 239.52, "PBEsol": 238.11}, {"member": "H₂O", "note": "3d5/2 of Mo in Cl3HMoO, bonded to O and 3 Cl, and to O of the surface; its own record has a doubt; its sort is unchecked against measurements", "r²SCAN": 238.38, "HSE06": 239.17, "PBEsol": 237.8}, {"member": "H₂O₂", "note": "3d5/2 of Mo in Cl3HMoO2, bonded to 2 O and 3 Cl, and to O of the surface; its own record has a doubt; its sort is unchecked against measurements", "r²SCAN": 238.28, "HSE06": 239.1, "PBEsol": 237.68}, {"member": "H₂S", "note": "3d5/2 of Mo in Cl3HMoS, bonded to 3 Cl and S, and to O of the surface; its own record has a doubt; its sort is unchecked against measurements. Its energy was slow to settle, probably as electrons drifted into a level that the hole pulls down, so every functional's value may include some or all of that transfer. Its values, but for PBEsol's, are from a second start, which stops sooner, with less transfer of electrons, and where a transfer is real the first may be the better.", "r²SCAN": 238.17, "HSE06": 238.86, "PBEsol": 237.6}, {"member": "MeOH", "note": "3d5/2 of Mo in CH3Cl3MoO, bonded to O and 3 Cl, and to 2 O of the surface; its own record has a doubt; its sort is unchecked against measurements", "r²SCAN": 238.18, "HSE06": 238.97, "PBEsol": 237.6}, {"member": "NH₃", "note": "3d5/2 of Mo in Cl3H2MoN, bonded to N and 3 Cl, and to O of the surface; its own record has a doubt; its sort is unchecked against measurements", "r²SCAN": 238.13, "HSE06": 238.81, "PBEsol": 237.61}, {"member": "N₂H₄", "note": "3d5/2 of Mo in Cl3H3MoN2, bonded to N and 3 Cl, and to O of the surface; its own record has a doubt; its sort is unchecked against measurements", "r²SCAN": 237.03, "HSE06": 237.6, "PBEsol": 236.58}, {"member": "iPrOH", "note": "3d5/2 of Mo in C3H7Cl3MoO, bonded to O and 3 Cl, and to 2 O of the surface; its own record has a doubt; its sort is unchecked against measurements", "r²SCAN": 238.07, "HSE06": 238.87, "PBEsol": 237.5}], "agreement": {"margin": 0.1, "all methods": {"on_each_member's_sign": {"agree": 8, "disagree": 0}, "on_each_pair's_order": {"agree": 18, "disagree": 0, "too_close_to_tell": 10}}, "HSE06 against r²SCAN": {"on_each_member's_sign": {"agree": 8, "disagree": 0}, "on_each_pair's_order": {"agree": 20, "disagree": 0, "too_close_to_tell": 8}, "mean_difference": 0.745, "mean_absolute_difference_as_percent_of_the_mean_size": 0.3, "mean_absolute_difference_in_changes_between_members_as_percent_of_their_mean_size": 20.3}, "PBEsol against r²SCAN": {"on_each_member's_sign": {"agree": 8, "disagree": 0}, "on_each_pair's_order": {"agree": 18, "disagree": 0, "too_close_to_tell": 10}, "mean_difference": -0.557, "mean_absolute_difference_as_percent_of_the_mean_size": 0.2, "mean_absolute_difference_in_changes_between_members_as_percent_of_their_mean_size": 10.5}}}, {"quantity": "Cl 2p3/2 binding energy from the clean face's vacuum level, in eV", "methods_and_checks": ["Plane-wave PAW DFT in VASP 6.6.1, as the difference of total energies with and without a core hole, corrected on a surface for the hole's periodic images. Each functional takes the same structure, which r²SCAN+rVV10 in our DFT code relaxed, mostly from a learned potential's proposal. Each element's binding energies are tied to one measured line, so the functionals' agreement on their size shows little, and it's their changes between members that test them. The runs have a frozen core, and on our test molecules r²SCAN's 2p shifts of Al, Si, P and S were on average 6 to 7% larger than all-electron PySCF's, by up to 0.6 eV, and some metals' were off by as large a share or more. A small shift whose initial- and final-state parts nearly cancel can be off by a larger one. A member with unlike atoms of an element gives the sort that its note names. Unless the quantity names an element, that atom can be of another element from one member to the next, as the one that binds comes first. Outside metals each face has its own zero, its vacuum level, so a change of binding energy between faces includes that of their potentials, and spectra wouldn't show it as it stands. Members can differ in their site and coverage, and their own records have the known errors."], "members": [{"member": "HCOOH", "note": "2p3/2 of Cl in CHCl3MoO2, bonded to Mo; the mean of 2 at 204.84 and 1 at 205.29 in r²SCAN; its sort is unchecked against measurements", "r²SCAN": 204.99, "HSE06": 205.06, "PBEsol": 204.98}, {"member": "H₂O", "note": "2p3/2 of Cl in Cl3HMoO, bonded to Mo; its sort is unchecked against measurements", "r²SCAN": 204.63, "HSE06": 204.69, "PBEsol": 204.63}, {"member": "H₂O₂", "note": "2p3/2 of Cl in Cl3HMoO2, bonded to Mo; the mean of 2 at 204.60 and 1 at 204.91 in r²SCAN; its own record has a doubt; its sort is unchecked against measurements", "r²SCAN": 204.7, "HSE06": 204.78, "PBEsol": 204.7}, {"member": "H₂S", "note": "2p3/2 of Cl in Cl3HMoS, bonded to Mo; its sort is unchecked against measurements", "r²SCAN": 204.86, "HSE06": 204.91, "PBEsol": 204.86}, {"member": "MeOH", "note": "2p3/2 of Cl in CH3Cl3MoO, bonded to Mo; its sort is unchecked against measurements", "r²SCAN": 204.48, "HSE06": 204.53, "PBEsol": 204.48}, {"member": "NH₃", "note": "2p3/2 of Cl in Cl3H2MoN, bonded to Mo; the mean of 1 at 204.54 and 2 at 205.11 in r²SCAN; its sort is unchecked against measurements", "r²SCAN": 204.92, "HSE06": 204.98, "PBEsol": 204.93}, {"member": "N₂H₄", "note": "2p3/2 of Cl in Cl3H3MoN2, bonded to Mo; the mean of 1 at 204.06 and 2 at 204.99 in r²SCAN; its sort is unchecked against measurements", "r²SCAN": 204.68, "HSE06": 204.76, "PBEsol": 204.68}, {"member": "iPrOH", "note": "2p3/2 of Cl in C3H7Cl3MoO, bonded to Mo; its sort is unchecked against measurements", "r²SCAN": 204.43, "HSE06": 204.48, "PBEsol": 204.42}], "agreement": {"margin": 0.1, "all methods": {"on_each_member's_sign": {"agree": 8, "disagree": 0}, "on_each_pair's_order": {"agree": 22, "disagree": 0, "too_close_to_tell": 6}}, "HSE06 against r²SCAN": {"on_each_member's_sign": {"agree": 8, "disagree": 0}, "on_each_pair's_order": {"agree": 22, "disagree": 0, "too_close_to_tell": 6}, "mean_difference": 0.0625, "mean_absolute_difference_as_percent_of_the_mean_size": 0.0, "mean_absolute_difference_in_changes_between_members_as_percent_of_their_mean_size": 6.1}, "PBEsol against r²SCAN": {"on_each_member's_sign": {"agree": 8, "disagree": 0}, "on_each_pair's_order": {"agree": 22, "disagree": 0, "too_close_to_tell": 6}, "mean_difference": -0.00125, "mean_absolute_difference_as_percent_of_the_mean_size": 0.0, "mean_absolute_difference_in_changes_between_members_as_percent_of_their_mean_size": 2.8}}}, {"quantity": "O 1s binding energy from the clean face's vacuum level, in eV", "methods_and_checks": ["Plane-wave PAW DFT in VASP 6.6.1, as the difference of total energies with and without a core hole, corrected on a surface for the hole's periodic images. Each functional takes the same structure, which r²SCAN+rVV10 in our DFT code relaxed, mostly from a learned potential's proposal. Each element's binding energies are tied to one measured line, so the functionals' agreement on their size shows little, and it's their changes between members that test them. The runs have a frozen core, and on our test molecules r²SCAN's 2p shifts of Al, Si, P and S were on average 6 to 7% larger than all-electron PySCF's, by up to 0.6 eV, and some metals' were off by as large a share or more. A small shift whose initial- and final-state parts nearly cancel can be off by a larger one. A member with unlike atoms of an element gives the sort that its note names. Unless the quantity names an element, that atom can be of another element from one member to the next, as the one that binds comes first. Outside metals each face has its own zero, its vacuum level, so a change of binding energy between faces includes that of their potentials, and spectra wouldn't show it as it stands. Members can differ in their site and coverage, and their own records have the known errors."], "members": [{"member": "HCOOH", "note": "1s of O in CHCl3MoO2, bonded to C and Mo; its sort is unchecked against measurements", "r²SCAN": 538.81, "HSE06": 538.86, "PBEsol": 538.77}, {"member": "H₂O", "note": "1s of O in Cl3HMoO, bonded to H and Mo; its sort is unchecked against measurements", "r²SCAN": 537.79, "HSE06": 537.82, "PBEsol": 537.78}, {"member": "H₂O₂", "note": "1s of O in Cl3HMoO2, bonded to H, O and Mo; its own record has a doubt; its sort is unchecked against measurements. Its energy was slow to settle, probably as electrons drifted into a level that the hole pulls down, so every functional's value may include some or all of that transfer.", "HSE06": 540.34}, {"member": "MeOH", "note": "1s of O in CH3Cl3MoO, bonded to C and Mo; its sort is unchecked against measurements", "r²SCAN": 538.13, "HSE06": 538.15, "PBEsol": 538.2}, {"member": "iPrOH", "note": "1s of O in C3H7Cl3MoO, bonded to C and Mo; its sort is unchecked against measurements", "r²SCAN": 537.82, "HSE06": 537.84, "PBEsol": 537.89}]}, {"quantity": "C 1s binding energy from the clean face's vacuum level, in eV", "methods_and_checks": ["Plane-wave PAW DFT in VASP 6.6.1, as the difference of total energies with and without a core hole, corrected on a surface for the hole's periodic images. Each functional takes the same structure, which r²SCAN+rVV10 in our DFT code relaxed, mostly from a learned potential's proposal. Each element's binding energies are tied to one measured line, so the functionals' agreement on their size shows little, and it's their changes between members that test them. The runs have a frozen core, and on our test molecules r²SCAN's 2p shifts of Al, Si, P and S were on average 6 to 7% larger than all-electron PySCF's, by up to 0.6 eV, and some metals' were off by as large a share or more. A small shift whose initial- and final-state parts nearly cancel can be off by a larger one. A member with unlike atoms of an element gives the sort that its note names. Unless the quantity names an element, that atom can be of another element from one member to the next, as the one that binds comes first. Outside metals each face has its own zero, its vacuum level, so a change of binding energy between faces includes that of their potentials, and spectra wouldn't show it as it stands. Members can differ in their site and coverage, and their own records have the known errors."], "members": [{"member": "HCOOH", "note": "1s of C in CHCl3MoO2, bonded to H and 2 O; its own record has a doubt; its sort is unchecked against measurements. Its energy was slow to settle, probably as electrons drifted into a level that the hole pulls down, so every functional's value may include some or all of that transfer.", "HSE06": 295.31, "PBEsol": 294.58}, {"member": "MeOH", "note": "1s of C in CH3Cl3MoO, bonded to 3 H and O; its sort is unchecked against measurements", "r²SCAN": 292.46, "HSE06": 292.48, "PBEsol": 292.35}, {"member": "iPrOH", "note": "1s of C in C3H7Cl3MoO, bonded to H, O and 2 C; its sort is unchecked against measurements", "r²SCAN": 292.39, "HSE06": 292.46, "PBEsol": 292.37}]}, {"quantity": "shift from the substrate's own line, of a surface atom that the species has changed, in eV", "methods_and_checks": ["Plane-wave PAW DFT in VASP 6.6.1, as the difference of total energies with and without a core hole, corrected on a surface for the hole's periodic images. Each functional takes the same structure, which r²SCAN+rVV10 in our DFT code relaxed, mostly from a learned potential's proposal. Each element's binding energies are tied to one measured line, so the functionals' agreement on their size shows little, and it's their changes between members that test them. The runs have a frozen core, and on our test molecules r²SCAN's 2p shifts of Al, Si, P and S were on average 6 to 7% larger than all-electron PySCF's, by up to 0.6 eV, and some metals' were off by as large a share or more. A small shift whose initial- and final-state parts nearly cancel can be off by a larger one. A member with unlike atoms of an element gives the sort that its note names. Unless the quantity names an element, that atom can be of another element from one member to the next, as the one that binds comes first. Outside metals each face has its own zero, its vacuum level, so a change of binding energy between faces includes that of their potentials, and spectra wouldn't show it as it stands. Members can differ in their site and coverage, and their own records have the known errors."], "members": [{"member": "HCOOH", "note": "1s of surface O bonded to Si, and to Mo of the species; its sort is unchecked against measurements", "r²SCAN": 0.61, "HSE06": 0.65, "PBEsol": 0.61}, {"member": "H₂O", "note": "1s of surface O bonded to Si, and to Mo of the species; its sort is unchecked against measurements", "r²SCAN": 0.35, "HSE06": 0.41, "PBEsol": 0.36}, {"member": "H₂O₂", "note": "1s of surface O bonded to Si, and to Mo of the species; its own record has a doubt; its sort is unchecked against measurements", "r²SCAN": -0.06, "HSE06": -0.01, "PBEsol": -0.04}, {"member": "H₂S", "note": "1s of surface O bonded to Si, and to Mo of the species; its sort is unchecked against measurements", "r²SCAN": 0.25, "HSE06": 0.27, "PBEsol": 0.26}, {"member": "MeOH", "note": "1s of surface O bonded to Si, and to Mo of the species; its sort is unchecked against measurements", "r²SCAN": -0.6, "HSE06": -0.57, "PBEsol": -0.56}, {"member": "NH₃", "note": "1s of surface O bonded to Si, and to Mo of the species; its sort is unchecked against measurements", "r²SCAN": 0.37, "HSE06": 0.39, "PBEsol": 0.4}, {"member": "N₂H₄", "note": "1s of surface O bonded to Si, and to Mo of the species; its sort is unchecked against measurements", "r²SCAN": -0.53, "HSE06": -0.49, "PBEsol": -0.49}, {"member": "iPrOH", "note": "1s of surface O bonded to Si, and to Mo of the species; its sort is unchecked against measurements", "r²SCAN": -0.7, "HSE06": -0.67, "PBEsol": -0.66}], "agreement": {"margin": 0.1, "all methods": {"on_each_member's_sign": {"agree": 7, "disagree": 0, "too_close_to_tell": 1}, "on_each_pair's_order": {"agree": 24, "disagree": 0, "too_close_to_tell": 4}}, "HSE06 against r²SCAN": {"on_each_member's_sign": {"agree": 7, "disagree": 0, "too_close_to_tell": 1}, "on_each_pair's_order": {"agree": 24, "disagree": 0, "too_close_to_tell": 4}, "mean_difference": 0.0363, "mean_absolute_difference_as_percent_of_the_mean_size": 8.4, "mean_absolute_difference_in_changes_between_members_as_percent_of_their_mean_size": 2.8}, "PBEsol against r²SCAN": {"on_each_member's_sign": {"agree": 7, "disagree": 0, "too_close_to_tell": 1}, "on_each_pair's_order": {"agree": 24, "disagree": 0, "too_close_to_tell": 4}, "mean_difference": 0.0237, "mean_absolute_difference_as_percent_of_the_mean_size": 5.5, "mean_absolute_difference_in_changes_between_members_as_percent_of_their_mean_size": 3.1}}}, {"quantity": "N 1s binding energy from the clean face's vacuum level, in eV", "methods_and_checks": ["Plane-wave PAW DFT in VASP 6.6.1, as the difference of total energies with and without a core hole, corrected on a surface for the hole's periodic images. Each functional takes the same structure, which r²SCAN+rVV10 in our DFT code relaxed, mostly from a learned potential's proposal. Each element's binding energies are tied to one measured line, so the functionals' agreement on their size shows little, and it's their changes between members that test them. The runs have a frozen core, and on our test molecules r²SCAN's 2p shifts of Al, Si, P and S were on average 6 to 7% larger than all-electron PySCF's, by up to 0.6 eV, and some metals' were off by as large a share or more. A small shift whose initial- and final-state parts nearly cancel can be off by a larger one. A member with unlike atoms of an element gives the sort that its note names. Unless the quantity names an element, that atom can be of another element from one member to the next, as the one that binds comes first. Outside metals each face has its own zero, its vacuum level, so a change of binding energy between faces includes that of their potentials, and spectra wouldn't show it as it stands. Members can differ in their site and coverage, and their own records have the known errors."], "members": [{"member": "NH₃", "note": "1s of N in Cl3H2MoN, bonded to 2 H and Mo; its sort is unchecked against measurements", "r²SCAN": 404.45, "HSE06": 404.52, "PBEsol": 404.44}, {"member": "N₂H₄", "note": "1s of N in Cl3H3MoN2, bonded to 2 H and N; its sort is unchecked against measurements", "r²SCAN": 405.88, "HSE06": 405.97, "PBEsol": 405.78}], "agreement": {"margin": 0.1, "all methods": {"on_each_member's_sign": {"agree": 2, "disagree": 0}, "on_each_pair's_order": {"agree": 1, "disagree": 0}}, "HSE06 against r²SCAN": {"on_each_member's_sign": {"agree": 2, "disagree": 0}, "on_each_pair's_order": {"agree": 1, "disagree": 0}, "mean_difference": 0.08, "mean_absolute_difference_as_percent_of_the_mean_size": 0.0, "mean_absolute_difference_in_changes_between_members_as_percent_of_their_mean_size": 1.4}, "PBEsol against r²SCAN": {"on_each_member's_sign": {"agree": 2, "disagree": 0}, "on_each_pair's_order": {"agree": 1, "disagree": 0}, "mean_difference": -0.055, "mean_absolute_difference_as_percent_of_the_mean_size": 0.0, "mean_absolute_difference_in_changes_between_members_as_percent_of_their_mean_size": 6.3}}}]}